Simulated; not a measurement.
{"material": "amorphous SiO₂/largely crystalline HfO₂ with an oxide layer of Sn, at 10.9×10¹⁴ cations/cm²", "family": "thinner and thicker dipole layers between amorphous silica and largely crystalline hafnia", "design": {"dopant": "Sn", "codopant": null, "share": 50, "cations": 12}, "added_cations_1e14_per_cm2": {"Sn": 10.88}, "method": "Learned potentials made this structure. NEP89 quenched the two films, and PET-MAD relaxed them, and then, with every mass set to 25 u, melted the middle of the stack at 5000 K, held it at 3200 K for 4.5 ps, cooled it to 1400 K in 9 ps and then to 100 K, and relaxed it. r²SCAN at 500 eV (PAW, Γ point, dipole correction) then relaxed it for up to 12 steps, towards 0.12 eV/Å. Atoms tagged 0 stayed where the potentials put them, and those tagged 2 moved as one body. The undoped stacks' and crystalline oxides' values were calculated beforehand in the DFT code, with the same PAW files. A threshold shift is the vacuum step of a blank, which is the same stack with a layer of HfO₂, less this stack's. The blank's layer has as many cations as this one. What HSE06 adds to the blank is taken from a blank with eight. No cell was tested for whether bonds still join the silica to the hafnia.", "check_against_measurements": "At this dose the method failed its check. With La, Al and Y, mean shifts from the blank were 0.37 V off, where predicting no shift gives 0.29, though the three came out in the measured order. From the stack with no layer, which wasn't the check's zero, they were 0.20 V off. The measured values were interpolated or scaled from other doses, and the other elements and quantities are unchecked at this one. No measured shift was compared for Sn.", "limits": "There is no silicon channel, gate metal or fixed charge, and the layer was put at the interface by hand. The potentials have no explicit long-range electrostatics. PET-MAD's energies favour large dipoles more than r²SCAN's do, so it probably exaggerates differences between layers. The slab's free faces can set its gap. The melt's height is fixed by an assumed volume for each oxide, which the added thickness mostly repeats.", "note": "This is one small glass. Its step scatters from glass to glass by 0.6 to 1.2 V, depending on the layer, so only the mean of many is a prediction. A state's shares are as the DFT code divides it among the atoms, and another division would give other shares.", "zero_of_the_shifts": "The blank only adds HfO₂ to HfO₂, which should shift nothing, yet its vacuum step lies 0.41 ± 0.05 V from that of the stack with no layer, for an unknown cause. So the zero of these shifts is unsure by about that much, and those from the blank were mostly more negative than the measured ones.", "threshold_shift_of_all_cells_V": {"mean": 0.073, "standard_error": 0.07, "cells": 122, "mean_from_the_stack_with_no_layer": 0.473}, "r2SCAN": {"vacuum_step_hafnia_less_silica_eV": -2.01, "slab_gap_eV": 2.541, "highest_filled_state_shares": {"Si": 0.0, "O": 0.97, "Hf": 0.0, "Sn": 0.03}, "lowest_empty_state_shares": {"Si": 0.02, "O": 0.6, "Hf": 0.03, "Sn": 0.35}, "threshold_shift_V": 0.506, "largest_force_left_eV_per_angstrom": 0.115, "dopants": {"Sn": {"effective_coordination_number": 4.81, "oxygen_bond_angstrom": 2.026, "share_of_its_oxygens_on_Si": 0.36, "share_of_its_oxygens_on_Hf": 0.36}}, "Si_O_Si_bridges": 41, "oxygens_on_one_Si": 14, "O_O_bonds": 0}, "structure_from_the_learned_potentials": {"cell_angstrom": [10.5, 10.5, 31.0], "elements": "Si O Si O O O O O O Si O O Si O O O Si O O O Si O O O Si O O O O O Si O Si Si Si Si Si Si O O O O O Si Si O O O Si O O Si O Si Si O O Si O Si O O O O Si O O O O O Si O O Hf O O O O O O O O Hf Hf O Hf O O Hf O O O O O O O O O Hf Hf Hf Hf Hf Hf Hf O Hf O O O O O Hf Hf Hf Hf O O O Hf O O O Hf O O O Hf O O O O O Hf Hf O O O O Hf O Hf O O O O O O O O Sn Sn O O O O O O Sn O Sn Sn O O Sn O Sn O O Sn O O Sn Sn O O Sn O Sn O", "tags": "001010011000010001111111000001010000111000110110110101100110010001101110211221221112112121212112221212111221111211212211222211222212122112121221111111111111111111111111111111111111", "positions_angstrom": [[4.132, 8.754, 6.019], [2.688, 8.373, 5.318], [8.913, 8.654, 14.752], [7.721, 10.191, 6.38], [10.416, 8.102, 14.885], [3.812, 10.216, 6.627], [1.936, 1.716, 6.138], [4.236, 2.929, 10.319], [2.881, 7.83, 13.381], [5.612, 3.394, 6.731], [0.353, 2.418, 8.228], [10.269, 0.332, 6.734], [8.254, 7.881, 8.555], [9.184, 2.742, 10.406], [8.756, 3.938, 7.99], [3.432, 5.638, 8.438], [9.342, 2.672, 8.821], [1.772, 2.581, 13.282], [2.553, 10.465, 12.759], [6.616, 2.177, 10.556], [9.062, 0.4, 12.617], [6.575, 4.769, 10.419], [8.263, 1.86, 12.766], [5.282, 6.598, 19.815], [0.407, 1.832, 6.689], [3.043, 1.366, 8.407], [9.001, 9.326, 8.538], [4.945, 4.82, 6.308], [0.233, 7.231, 5.639], [1.177, 6.2, 9.704], [9.237, 6.753, 6.077], [3.244, 7.825, 10.193], [8.638, 3.799, 6.363], [2.546, 6.866, 9.062], [3.883, 5.871, 6.883], [1.753, 7.31, 6.165], [0.339, 5.789, 11.006], [2.015, 4.157, 13.009], [4.182, 0.184, 10.437], [9.83, 2.774, 5.862], [2.514, 5.866, 5.987], [5.71, 3.415, 8.335], [5.078, 9.159, 13.034], [1.63, 1.209, 12.364], [7.04, 8.724, 6.161], [1.234, 4.593, 11.672], [8.501, 0.228, 11.075], [8.46, 1.379, 8.343], [5.758, 3.402, 9.938], [0.132, 0.666, 12.637], [4.424, 7.41, 6.907], [7.746, 5.869, 10.81], [5.634, 8.903, 5.357], [6.915, 6.286, 13.789], [8.047, 1.813, 11.126], [9.16, 6.843, 7.7], [8.917, 5.226, 5.65], [3.393, 1.525, 9.997], [7.77, 7.223, 9.923], [3.354, 1.25, 6.839], [6.888, 8.104, 7.683], [7.858, 7.327, 14.709], [7.098, 3.296, 6.066], [4.581, 2.198, 6.327], [8.854, 0.055, 7.493], [3.235, 9.738, 15.977], [8.664, 9.64, 13.524], [1.863, 7.658, 7.784], [7.38, 6.455, 12.277], [5.373, 6.678, 14.174], [10.403, 6.643, 18.019], [8.114, 7.74, 5.415], [9.158, 1.496, 25.628], [6.791, 1.496, 20.37], [0.151, 2.516, 17.121], [6.348, 1.494, 25.678], [9.158, 4.998, 25.626], [8.159, 8.399, 22.04], [1.418, 3.245, 23.867], [3.914, 8.494, 25.629], [10.326, 5.954, 19.563], [5.583, 3.225, 19.979], [1.678, 8.587, 19.914], [10.453, 10.243, 25.255], [7.884, 4.105, 17.454], [4.2, 3.259, 21.575], [3.909, 1.501, 25.624], [2.655, 3.284, 20.241], [7.786, 1.495, 24.155], [7.979, 1.691, 22.037], [3.95, 6.744, 23.67], [5.964, 6.256, 17.164], [9.164, 8.496, 25.629], [5.29, 1.508, 21.845], [0.714, 8.013, 18.289], [3.906, 4.998, 25.63], [6.348, 4.994, 25.68], [3.943, 3.252, 23.669], [4.052, 6.757, 21.533], [5.203, 6.745, 25.255], [6.835, 8.618, 20.325], [2.537, 4.996, 24.153], [9.441, 3.178, 21.625], [9.323, 6.644, 21.489], [6.67, 5.005, 20.334], [6.669, 3.245, 23.866], [10.455, 6.745, 25.251], [7.562, 1.557, 15.516], [5.324, 5.028, 21.806], [0.42, 10.311, 19.923], [2.771, 1.402, 21.956], [9.195, 3.244, 23.672], [3.753, 10.283, 17.758], [1.591, 1.475, 20.247], [7.785, 4.995, 24.155], [4.208, 10.24, 21.543], [9.198, 10.244, 23.671], [1.099, 4.996, 25.677], [3.673, 4.682, 18.311], [9.643, 10.085, 21.551], [1.098, 1.494, 25.682], [6.355, 8.496, 25.681], [6.672, 10.244, 23.863], [5.198, 3.245, 25.253], [2.689, 3.723, 15.844], [2.813, 8.523, 21.895], [6.674, 6.746, 23.869], [5.206, 10.243, 25.253], [1.422, 10.246, 23.867], [3.948, 10.242, 23.672], [2.903, 10.308, 19.898], [9.198, 6.746, 23.669], [9.454, 4.051, 14.967], [2.541, 8.496, 24.155], [2.534, 1.496, 24.156], [5.338, 8.461, 21.703], [0.128, 8.226, 21.305], [1.424, 6.747, 23.861], [7.992, 4.974, 21.985], [10.449, 3.244, 25.255], [0.088, 1.474, 21.762], [7.79, 8.495, 24.156], [1.105, 8.494, 25.678], [2.824, 5.026, 22.047], [5.844, 9.064, 16.072], [0.165, 3.095, 19.795], [3.526, 6.728, 15.952], [7.818, 6.765, 20.103], [8.959, 6.805, 17.374], [7.806, 1.344, 18.419], [4.163, 6.56, 17.992], [3.665, 9.202, 11.662], [0.803, 5.584, 17.186], [5.198, 1.148, 17.349], [5.542, 10.363, 19.96], [5.312, 3.676, 15.966], [9.289, 5.334, 10.739], [8.456, 9.324, 16.155], [0.652, 4.045, 15.945], [6.898, 4.735, 14.192], [9.143, 2.866, 18.313], [7.62, 3.518, 15.569], [1.986, 1.654, 10.833], [2.745, 1.561, 18.128], [7.014, 0.245, 16.878], [1.277, 5.154, 14.184], [1.461, 4.896, 20.358], [7.004, 9.046, 18.319], [8.112, 3.352, 20.054], [4.256, 5.077, 14.966], [8.06, 10.253, 20.429], [0.07, 4.93, 21.835], [1.126, 7.129, 13.749], [3.933, 2.974, 17.315], [3.552, 8.376, 18.517], [0.222, 7.043, 12.041], [7.268, 7.673, 16.914], [2.525, 6.596, 20.06], [4.307, 8.519, 14.777], [3.568, 4.592, 13.164]]}, "structure_after_r2SCAN": {"cell_angstrom": [10.5, 10.5, 31.0], "elements": "Si O Si O O O O O O Si O O Si O O O Si O O O Si O O O Si O O O O O Si O Si Si Si Si Si Si O O O O O Si Si O O O Si O O Si O Si Si O O Si O Si O O O O Si O O O O O Si O O Hf O O O O O O O O Hf Hf O Hf O O Hf O O O O O O O O O Hf Hf Hf Hf Hf Hf Hf O Hf O O O O O Hf Hf Hf Hf O O O Hf O O O Hf O O O Hf O O O O O Hf Hf O O O O Hf O Hf O O O O O O O O Sn Sn O O O O O O Sn O Sn Sn O O Sn O Sn O O Sn O O Sn Sn O O Sn O Sn O", "tags": "001010011000010001111111000001010000111000110110110101100110010001101110211221221112112121212112221212111221111211212211222211222212122112121221111111111111111111111111111111111111", "positions_angstrom": [[4.132, 8.754, 6.019], [2.688, 8.373, 5.318], [9.028, 8.326, 14.665], [7.721, 10.191, 6.38], [10.541, 7.831, 14.828], [3.812, 10.216, 6.627], [1.936, 1.716, 6.138], [4.256, 2.845, 10.334], [2.965, 7.545, 13.317], [5.612, 3.394, 6.731], [0.353, 2.418, 8.228], [10.269, 0.332, 6.734], [8.254, 7.881, 8.555], [9.197, 2.626, 10.421], [8.756, 3.938, 7.99], [3.432, 5.638, 8.438], [9.342, 2.672, 8.821], [1.695, 2.346, 13.229], [2.554, 10.258, 12.72], [6.639, 2.107, 10.56], [9.039, 0.154, 12.574], [6.598, 4.692, 10.382], [8.271, 1.64, 12.764], [5.31, 6.046, 19.654], [0.407, 1.832, 6.689], [3.043, 1.366, 8.407], [9.001, 9.326, 8.538], [4.945, 4.82, 6.308], [0.233, 7.231, 5.639], [1.212, 6.173, 9.722], [9.237, 6.753, 6.077], [3.268, 7.801, 10.175], [8.638, 3.799, 6.363], [2.546, 6.866, 9.062], [3.883, 5.871, 6.883], [1.753, 7.31, 6.165], [0.365, 5.638, 10.964], [2.02, 3.9, 12.891], [4.24, 0.118, 10.416], [9.83, 2.774, 5.862], [2.514, 5.866, 5.987], [5.71, 3.415, 8.335], [5.148, 8.898, 12.957], [1.604, 0.979, 12.305], [7.04, 8.724, 6.161], [1.242, 4.391, 11.573], [8.449, 0.068, 11.036], [8.46, 1.379, 8.343], [5.772, 3.326, 9.93], [0.115, 0.405, 12.532], [4.424, 7.41, 6.907], [7.794, 5.772, 10.713], [5.634, 8.903, 5.357], [7.047, 5.936, 13.683], [8.061, 1.671, 11.11], [9.16, 6.843, 7.7], [8.917, 5.226, 5.65], [3.422, 1.447, 9.986], [7.782, 7.175, 9.906], [3.354, 1.25, 6.839], [6.888, 8.104, 7.683], [8.013, 6.95, 14.611], [7.098, 3.296, 6.066], [4.581, 2.198, 6.327], [8.854, 0.055, 7.493], [3.47, 9.189, 16.014], [8.718, 9.35, 13.467], [1.863, 7.658, 7.784], [7.491, 6.288, 12.208], [5.491, 6.258, 14.079], [10.423, 5.985, 17.862], [8.114, 7.74, 5.415], [9.137, 0.862, 25.425], [6.779, 0.876, 20.135], [0.218, 1.882, 16.938], [6.328, 0.86, 25.475], [9.138, 4.364, 25.422], [8.128, 7.744, 21.837], [1.398, 2.611, 23.663], [3.893, 7.861, 25.426], [10.294, 5.338, 19.416], [5.572, 2.59, 19.799], [1.657, 7.976, 19.711], [10.432, 9.609, 25.051], [7.931, 3.474, 17.158], [4.18, 2.627, 21.37], [3.888, 0.867, 25.421], [2.627, 2.695, 20.046], [7.765, 0.862, 23.952], [7.941, 1.101, 21.811], [3.929, 6.11, 23.466], [6.012, 5.777, 16.943], [9.143, 7.863, 25.425], [5.28, 0.854, 21.625], [0.726, 7.359, 18.1], [3.885, 4.364, 25.426], [6.327, 4.36, 25.476], [3.922, 2.618, 23.466], [4.02, 6.143, 21.338], [5.182, 6.111, 25.052], [6.79, 7.923, 20.129], [2.516, 4.362, 23.95], [9.397, 2.562, 21.415], [9.307, 6.02, 21.3], [6.646, 4.38, 20.136], [6.648, 2.612, 23.662], [10.434, 6.111, 25.047], [7.653, 1.023, 15.286], [5.281, 4.408, 21.586], [0.375, 9.692, 19.728], [2.746, 0.802, 21.754], [9.174, 2.61, 23.468], [3.944, 9.762, 17.824], [1.544, 0.877, 20.054], [7.764, 4.362, 23.951], [4.169, 9.63, 21.347], [9.177, 9.61, 23.468], [1.078, 4.362, 25.473], [3.93, 4.102, 18.119], [9.596, 9.456, 21.338], [1.077, 0.86, 25.479], [6.334, 7.863, 25.477], [6.651, 9.61, 23.659], [5.177, 2.612, 25.049], [2.799, 3.19, 15.697], [2.779, 7.899, 21.691], [6.653, 6.113, 23.665], [5.185, 9.61, 25.05], [1.401, 9.612, 23.663], [3.927, 9.608, 23.468], [2.839, 9.726, 19.729], [9.177, 6.113, 23.465], [9.626, 3.439, 14.744], [2.52, 7.862, 23.952], [2.514, 0.862, 23.952], [5.301, 7.884, 21.508], [0.093, 7.608, 21.11], [1.404, 6.113, 23.657], [7.959, 4.336, 21.774], [10.428, 2.61, 25.052], [0.051, 0.856, 21.554], [7.769, 7.862, 23.953], [1.084, 7.86, 25.474], [2.796, 4.406, 21.856], [6.081, 8.582, 15.791], [0.14, 2.496, 19.601], [3.554, 6.216, 15.808], [7.819, 6.126, 19.892], [9.013, 6.176, 17.155], [7.91, 0.698, 18.243], [4.221, 6.025, 17.808], [3.747, 9.11, 11.613], [0.833, 4.867, 17.129], [5.329, 0.664, 17.183], [5.421, 9.782, 19.645], [5.419, 3.148, 15.646], [9.329, 5.224, 10.593], [8.61, 8.901, 16.12], [0.777, 3.41, 15.773], [7.136, 4.372, 13.985], [9.171, 2.269, 18.069], [7.748, 2.977, 15.233], [2.002, 1.487, 10.81], [2.914, 1.028, 18.004], [7.091, -0.264, 16.646], [1.361, 4.829, 14.143], [1.423, 4.281, 20.198], [6.952, 8.423, 18.17], [8.095, 2.753, 19.804], [4.339, 4.621, 14.821], [7.961, 9.61, 20.28], [0.046, 4.3, 21.677], [1.249, 6.808, 13.749], [4.095, 2.41, 17.088], [3.552, 7.785, 18.449], [0.225, 6.785, 12.107], [7.375, 7.149, 16.732], [2.499, 5.954, 19.873], [4.434, 8.096, 14.662], [3.599, 4.246, 13.019]]}, "run_times": ["melt and quench of 2 cells with the learned potential PET-MAD, 64 runs (180 atoms): 2,368 to 6,278 s each on 4 vCPUs (AMD EPYC, Intel Xeon).", "r²SCAN relaxation, 126 runs (180 atoms): 95 to 953 s each on 16 vCPUs (AMD EPYC, Intel Xeon).", "HSE06 single point, 4 runs (180 atoms): 495 to 912 s each on 16 vCPUs (AMD EPYC, Intel Xeon)."]}